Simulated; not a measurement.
{"formula": "Zr4Bi2AsP", "space_group": "P-3m1", "property": "Bader charges", "method": {"name": "r²SCAN, with Bader's analysis of the density", "program": "our DFT code", "known_error": "In our tests on over 100 crystals, our DFT code's and VASP's mean charges of an element differed by 0.01 e in the median, and by about 0.3 e at most, in perchlorates, where our DFT code's match a calculation with all the electrons."}, "notes": ["A Bader charge is not an oxidation state: in a salt it's usually smaller, and in an alloy it also counts how the atoms share the space.", "Our own script averages the atoms' charges, and gives any maximum of the density on a bond between two like atoms of a non-metal or metalloid to those atoms.", "Electrons between the atoms, as in an electride, count as an atom's unless the density has a maximum there.", "The values leave out spin–orbit coupling."], "values": {"mean_charges_e": {"Zr": 1.53, "Bi": -1.19, "As": -1.81, "P": -1.95}, "mean_basin_volumes_Å3": {"Zr": 15.4, "Bi": 33.9, "As": 26.4, "P": 24.7}}, "structure": {"cell": {"a": 3.914, "c": 13.606}, "sites": [["Zr", "2d", "1/3", "2/3", 0.1055], ["Zr", "2d", "1/3", "2/3", 0.4032], ["Bi", "2d", "1/3", "2/3", 0.7468], ["As", "1a", 0, 0, 0], ["P", "1b", 0, 0, 0.5]], "relaxed_in": "r²SCAN", "starting_structure": "a calculated one from the Open Quantum Materials Database"}, "ground_state": {"method": "r²SCAN", "program": "our DFT code", "energy_above_hull_meV_per_atom": 2, "magnetic_order": "none"}, "run_times": {"this_property": ["Our DFT code, r²SCAN single point with Bader charges (8 atoms, 676 k-points): 22 s on 4 vCPUs (AMD EPYC)."]}}